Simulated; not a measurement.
{"formula": "ScAuSn", "space_group": "F-43m", "property": "point defect", "of": {"defect": "Sb on Sn's site"}, "method": {"name": "r²SCAN supercell at one k-point, searched from several starting structures in PBEsol, corrected for its size, and set against HSE06's band edges", "program": "VASP 6.6.1, with our DFT code for the band edges and the permittivity, and pydefect 0.10.1 for the correction", "known_error": "Twenty donors' levels were 0.15 eV from measured ones on average, but the seven deeper than 0.1 eV were 0.4 off and the worst 1.4; formation energies were 0.5 eV off for Schottky and Frenkel pairs, nearly all in halides, and a like calculation of neutral oxygen vacancies was 0.8 eV off."}, "notes": ["Charges from +1 to −1 were calculated, in a supercell of 48 atoms whose images lie 11.2 Å apart. There, at one mean-value k-point, away from Γ, VASP relaxed ten defect structures with PBEsol, and then, with r²SCAN, the best at each charge that the defect held. A relaxation stops, often at its first step in the second functional, once it is predicted to gain under 4 meV more in the first or 8 meV in the second, and that gain is counted. One that runs out of steps may have up to 50 meV left. The size correction (after Kumagai and Oba) uses a static permittivity of 19.9.", "Only the nearest neighbours are listed, so longer bonds may be left out.", "The remaining notes are on the crystal's structure and ground state.", "In an intermetallic compound, boride, carbide or silicide of a transition metal, the gap in r²SCAN can be too wide as well as too narrow.", "With spin–orbit coupling a gap in r²SCAN is usually too narrow, so it needn't be nearer the real one than the gap without."], "caution": "Some of these results are doubtful; see the notes after them.", "structure": {"cell": {"a": 6.464}, "sites": [["Sc", "4a", 0, 0, 0], ["Au", "4c", 0.25, 0.25, 0.25], ["Sn", "4b", 0.5, 0.5, 0.5]], "relaxed_in": "r²SCAN", "starting_structure": "a measured one from the Crystallography Open Database"}, "values": {"host_band_gap_eV": 0.31, "stable_charges": [1, 0], "transition_levels": [{"charges": "+1/0", "above_valence_band_eV": 0.29, "below_conduction_band_eV": 0.02, "kind": "shallow donor"}], "formation_energy_with_fermi_level_at_valence_band_top_eV": {"+1": -0.08, "0": 0.21}, "formation_energy_with_fermi_level_in_mid_gap_eV": 0.07, "growth_for_these_energies": {"favours_the_defect": "most", "chemical_potentials_from_elements_at_0_K_eV": {"Sb": -0.01, "Sn": -0.13}, "in_equilibrium_with": ["solid ScAu₂ from the Materials Project", "solid ScSb from the Materials Project", "solid AuSnSb (structure by analogy)"]}}, "ground_state": {"method": "r²SCAN", "program": "our DFT code", "energy_above_hull_meV_per_atom": 0, "magnetic_order": "none"}, "notes_on_the_results": {"notes": ["Aligned by the mean electrostatic potential, HSE06's valence-band top lies 0.01 eV below r²SCAN's, and its conduction-band bottom 0.07 eV above r²SCAN's, whose gap is 0.23 eV with the supercell's settings. These values leave out spin–orbit coupling, which narrows the ground state's gap by 0.14 eV. Unless it is said below, a deep level stays put while those edges move, so its depth changes by that edge's shift.", "The level (+1/0) is shallow: no deeper state of its electron was found by a search that began in PBEsol, and a hydrogen-like model with a calculated band mass of 0.53 free-electron masses binds it by roughly 0.018 eV.", "At a charge of +1, it has 4 Au at 2.82 Å and 6 Sc at 3.26 Å, where Sn had 4 Au at 2.80 Å and 6 Sc at 3.23 Å.", "At a charge of −1 the extra electrons spread widely from each of the search's usual starting structures that settled in PBEsol, whose conduction band lies too low. So four distorted starting structures were relaxed again at a k-point where that band lies 0.54 eV higher. None gave a settled structure with those electrons localised in the gap. A DX centre isn't ruled out.", "With the Fermi level less than 0.08 eV above the valence-band top its energy is below zero, so it would form until it had pushed the Fermi level back."]}, "run_times": {"this_property": ["Our DFT code, r²SCAN single point (3 atoms, 5×5×5 k-mesh): 7 s on 4 vCPUs (AMD EPYC).", "Our DFT code, HSE06 single point with band energies (3 atoms, 6×6×6 k-mesh, bands at 1 k-point): 11 s on 16 vCPUs (AMD EPYC).", "Our DFT code, r²SCAN single point with band energies (3 atoms, 7×7×7 k-mesh, bands at 4 k-points): 8 s on 4 vCPUs (AMD EPYC).", "Our DFT code, r²SCAN DFPT Γ-point phonons, permittivity and Born charges with their ground state (3 atoms, 7×7×7 k-mesh, further k-points of its own for the field's response): 19 s on 4 vCPUs (AMD EPYC).", "pydefect, finite-size charge corrections, 9 runs: 2 s each on 4 vCPUs (AMD EPYC), summing to 18 s.", "Its runs, timed or not, include those on the perfect crystal, and any on an element, but not those behind its hull of competing phases."]}}